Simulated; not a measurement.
{"formula": "ZnS", "space_group": "P3m1", "property": "point defect", "of": {"defect": "interstitial H"}, "method": {"name": "HSE06 supercell at one k-point, with the atoms held where r²SCAN left them after a search in PBEsol, and corrected for its size", "program": "VASP 6.6.1, with our DFT code for the band gap and the permittivities, and pydefect 0.10.1 for the correction", "known_error": "Hydrogen's levels were 0.09 eV from measured ones on average in eight semiconductors, though in wide gaps it came out deep where a shallow state is also seen."}, "notes": ["Charges from +1 to −1 were calculated, in a supercell of 112 atoms whose images lie 10.1 Å apart. There, at one mean-value k-point, away from Γ, VASP relaxed 13 defect structures with PBEsol, and then, with r²SCAN, the best at each charge that the defect held. A relaxation stops, often at its first step in the second functional, once it is predicted to gain under 4 meV more in the first or 8 meV in the second, and that gain is counted. One that runs out of steps may have up to 50 meV left. The size correction (after Kumagai and Oba) uses a static permittivity of 8.5 to 8.6 by axis.", "Only its likeliest places were calculated, so a lower one may have been missed. Only the nearest neighbours are listed, so longer bonds may be left out.", "The remaining notes are on the crystal's structure and ground state.", "The gap in r²SCAN is typically 20 to 30% too narrow, by our tests."], "caution": "Some of these results are doubtful; see the notes after them.", "values": {"host_band_gap_eV": 3.38, "stable_charges": [1, -1], "transition_levels": [{"charges": "+1/-1", "above_valence_band_eV": 2.21, "below_conduction_band_eV": 1.18}]}, "structure": {"cell": {"a": 3.81, "c": 24.91}, "sites": [["Zn", "1a", 0, 0, 0], ["Zn", "1a", 0, 0, 0.2504], ["Zn", "1a", 0, 0, 0.6253], ["Zn", "1b", "1/3", "2/3", 0.1251], ["Zn", "1b", "1/3", "2/3", 0.3755], ["Zn", "1b", "1/3", "2/3", 0.7502], ["Zn", "1c", "2/3", "1/3", 0.5004], ["Zn", "1c", "2/3", "1/3", 0.8751], ["S", "1a", 0, 0, 0.0937], ["S", "1a", 0, 0, 0.3442], ["S", "1a", 0, 0, 0.719], ["S", "1b", "1/3", "2/3", 0.2189], ["S", "1b", "1/3", "2/3", 0.4691], ["S", "1b", "1/3", "2/3", 0.8439], ["S", "1c", "2/3", "1/3", 0.594], ["S", "1c", "2/3", "1/3", 0.9688]], "relaxed_in": "r²SCAN", "starting_structure": "a calculated one from the Materials Project"}, "ground_state": {"method": "r²SCAN", "program": "our DFT code", "energy_above_hull_meV_per_atom": 0, "magnetic_order": "none"}, "notes_on_the_results": {"notes": ["VASP then ran HSE06 on three of the defect's structures and on the perfect cell, with the atoms held. Those are the states that were stable in r²SCAN or might become so, and the hybrid hasn't tested any other charge. The valence-band top is the perfect cell's highest level, moved by r²SCAN's step from its k-point to the true top, and the gap of 3.4 eV is HSE06's by our DFT code.", "As the Fermi level rises through the gap, the defect's charge goes from +1 to −1. (+1/−1) lies 2.21 eV above the valence-band top and 1.18 eV below the conduction-band bottom. It takes more than one electron at once (negative U), and there the charge 0 lies 0.47 eV higher.", "Counting from the valence-band top, the study from r²SCAN's energies, in the same gap, has (+1/−1) at 2.15 eV.", "At a charge of +1, it has 1 S at 1.35 Å, and one Zn atom has moved 0.7 Å away from it. At a charge of −1, it has 3 Zn at 1.84 to 2.02 Å.", "HSE06 often makes so wide a gap too narrow, by a few tenths of an eV or, in the widest, by over 2 eV, so levels may lie further from one edge or both than is given, and one just inside the true gap may be missed.", "Another form of this crystal is 1 meV per atom lower, so this one may be unstable to a distortion that this supercell can't hold."]}, "run_times": {"this_property": ["Our DFT code, r²SCAN single point (16 atoms, 36 k-points): 10 s on 4 vCPUs (AMD EPYC).", "Our DFT code, HSE06 single point (16 atoms, 36 k-points): 42 s on 16 vCPUs (AMD EPYC).", "Our DFT code, r²SCAN single point with band energies (16 atoms, 144 k-points, bands at 4 k-points): 22 s on 4 vCPUs (AMD EPYC).", "Our DFT code, r²SCAN DFPT Γ-point phonons, permittivity and Born charges with their ground state (16 atoms, 98 k-points, further k-points of its own for the field's response): 89 s on 16 vCPUs (AMD EPYC).", "pydefect, finite-size charge corrections, 15 runs: 2 to 3 s each on 4 vCPUs, summing to 36 s.", "Its runs, timed or not, include those on the perfect crystal, and the semilocal search for the defect's structures."]}}